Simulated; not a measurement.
{"formula": "NbFe4Cu", "space_group": "F-43m", "property": "orbital make-up of the electronic states", "method": {"name": "r²SCAN, with Löwdin's projections of the states", "program": "our DFT code", "known_error": "In our tests on 61 crystals, our DFT code and VASP agreed within 0.05 eV on a centre and 1 point on a share nine times in ten, but another choice of orbitals often changes a share by 10 to 60% of itself, and typically moves a centre by 0.1 eV, or by 0.3 for an early metal's d and 0.7 for a metal's p."}, "notes": ["Our DFT code projects the states on free atoms' orbitals, made orthogonal by Löwdin's method, and our own script averages over energy, so counts and shares are approximate.", "A shell's centre is the mean energy of the middle 80% of its filled states, over all its element's atoms, and its marks are the means around their 10% and 90% points. Its count includes its share of the bonds, so a formally empty shell has one too.", "Energies are from the Fermi level, and states are counted down to −12 eV, or −17 for Nb 4d. A shell may have gaps between its marks, so its centre is a mean and needn't be a level. Weight in a distant band can pull a mark far out, and the centre too.", "Densities of states are of both spins, and are converged to about 5%, except beside narrow peaks and in dips. Those at the Fermi level are averaged over about 0.1 eV, so beside a steep edge they take in its tail.", "The rest of the states lies in shells that aren't named, such as most elements' outer s, or in no orbital, as between the atoms. Most metals' empty p shells aren't projected on, so their neighbours' counts and shares take in part of that weight.", "The remaining notes are on the crystal's structure and ground state.", "r²SCAN puts the magnetic metals Cr, Fe and Co too low in energy beside many of their compounds, so one that has been made can seem unstable, most of all where that element is among its competing phases.", "r²SCAN can give a metal moments that are too large, or that the real one lacks, and can choose the wrong order."], "values": {"filled_shells": {"Nb 4d": {"electrons_per_atom": 4.4, "centre_eV": -2.54, "lower_mark_eV": -4.8, "upper_mark_eV": -0.6}, "Fe 3d": {"electrons_per_atom": 6.8, "centre_eV": -2.42, "lower_mark_eV": -4.4, "upper_mark_eV": -0.7}, "Cu 3d": {"electrons_per_atom": 9.7, "centre_eV": -2.94, "lower_mark_eV": -4.0, "upper_mark_eV": -1.7}}, "states_at_the_fermi_level_per_eV_per_atom": 1.07, "mean_states_per_eV_per_atom_in_ranges_from_the_fermi_level": {"−1.5 to 0 eV": 1.14, "−0.3 to 0 eV": 0.98, "0 to 0.3 eV": 0.59, "0 to 1.5 eV": 0.65}, "shares_at_the_fermi_level_percent": {"Fe 3d": 72, "Nb 4d": 13, "Cu 3d": 5, "the rest": 10}, "states_at_the_fermi_level_per_eV_per_atom_of_its_element": {"Nb 4d": 0.83, "Fe 3d": 1.15, "Cu 3d": 0.32}}, "structure": {"cell": {"a": 6.726}, "sites": [["Nb", "4a", 0, 0, 0], ["Fe", "16e", 0.6249, 0.6249, 0.6249], ["Cu", "4c", 0.25, 0.25, 0.25]], "relaxed_in": "r²SCAN", "starting_structure": "a calculated one from the Alexandria database"}, "ground_state": {"method": "r²SCAN", "program": "our DFT code", "energy_above_hull_meV_per_atom": 108, "magnetic_order": "ferrimagnetic"}, "notes_on_the_results": {"notes": ["Within 1.5 eV of the Fermi level the density of states, per eV and atom and averaged over about 0.1 eV, is highest (1.82) at −1.40 eV. Within 1.5 eV of the Fermi level it is lowest (0.35) at +0.35 eV."]}, "run_times": {"this_property": ["Our DFT code, r²SCAN single point with density of states (6 atoms, 9×9×9 k-mesh, 17×17×17 k-mesh for the density of states, spin-polarised): 71 s on 4 vCPUs (AMD EPYC)."]}}